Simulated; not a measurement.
{"formula": "CaPtSn3", "space_group": "I4mm", "property": "Bader charges", "method": {"name": "r²SCAN, with Bader's analysis of the density", "program": "our DFT code", "known_error": "In our tests on over 100 crystals, our DFT code's and VASP's mean charges of an element differed by 0.01 e in the median, and by about 0.3 e at most, in perchlorates, where our DFT code's match a calculation with all the electrons."}, "notes": ["Sites are numbered by element in the order of the structure's list, and are given only where an element's atoms differ by 0.05 e or more.", "A Bader charge is not an oxidation state: in a salt it's usually smaller, and in an alloy it also counts how the atoms share the space.", "Our own script averages the atoms' charges, and gives any maximum of the density on a bond between two like atoms of a non-metal or metalloid to those atoms.", "Electrons between the atoms, as in an electride, count as an atom's unless the density has a maximum there.", "The values leave out spin–orbit coupling.", "The remaining notes are on the crystal's structure and ground state.", "r²SCAN puts grey tin, the reference for Sn, about 0.1 eV per atom too far below white tin, the metal (against the real difference in Mehl et al., arXiv:2010.07168). So a metal's formation energy can be about 0.1 eV too high for each Sn atom, as our fit to measured intermetallics also finds, with a wide scatter. That changes its energy above the hull only where elemental Sn is a competing phase."], "values": {"mean_charges_e": {"Ca": 1.46, "Pt": -1.43, "Sn": -0.01}, "charges_of_unlike_sites_e": {"Sn1": -0.33, "Sn2": 0.15}, "mean_basin_volumes_Å3": {"Ca": 16.4, "Pt": 29.4, "Sn": 27.3}}, "structure": {"cell": {"a": 4.752, "c": 11.318}, "sites": [["Ca", "2a", 0, 0, 0], ["Pt", "2a", 0, 0, 0.3603], ["Sn", "2a", 0, 0, 0.5872], ["Sn", "4b", 0, 0.5, 0.2531]], "relaxed_in": "r²SCAN", "starting_structure": "a guess, made by putting other elements into another crystal's structure, and relaxing or resizing it with learned potentials"}, "ground_state": {"method": "r²SCAN", "program": "our DFT code", "energy_above_hull_meV_per_atom": 86, "magnetic_order": "none"}, "run_times": {"this_property": ["Our DFT code, r²SCAN single point with Bader charges (5 atoms, 864 k-points): 24 s on 4 vCPUs (AMD EPYC)."]}}